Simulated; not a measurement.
{"formula": "Mn2Zr3Se8", "space_group": "C2/m", "property": "infrared spectrum", "method": {"name": "r²SCAN+rVV10, from the harmonic vibrations at Γ and the Born charges, with those charges from Berry phases, and with the electronic permittivity in PBEsol+U (U = 3.9 eV on Mn)", "program": "dft", "known_error": "In our tests of r²SCAN on 200 measured infrared and Raman lines of 41 crystals, half of the frequencies were within 1.6% and nine in ten within 7%, soft ones worst, but no intensity was compared with a measurement; none of those tests was on a magnet."}, "notes": ["By symmetry, the optical modes are 10Ag + 8Bg, seen in Raman spectra alone; and 7Au + 11Bu, seen in infrared spectra alone.", "Only a few kinds of bond are examined in naming a mode's motion, so it may also stretch others.", "The lines are at their harmonic, transverse frequencies. Stability away from Γ wasn't calculated. Intensities are areas, averaged over directions and for a mole of the formula as it's written. A relative one has the largest as 100, and is null where symmetry forbids the line. Brackets give the direction of the field that is absorbed. Only the main shares of the kinetic energy are given.", "The remaining notes are on the crystal's structure and ground state.", "Without a U, the gap in r²SCAN+rVV10 of a compound with moments on an open d shell can be several times too narrow.", "r²SCAN+rVV10 can choose the wrong magnetic order, or give one to a crystal that really has none."], "caution": "Some of these results are doubtful; see the notes after them.", "values": {"infrared_active_lines": 18, "strongest_line_cm-1": 123, "its_intensity_km_per_mol": 1550, "total_intensity_km_per_mol": 6637, "highest_polar_longitudinal_frequency_cm-1": 261, "lines": [{"frequency_cm-1": 56, "symmetry": "Bg", "relative_intensity": null, "raman_active": true, "kinetic_energy": "Se 46%, Zr 35%, Mn 18%"}, {"frequency_cm-1": 61, "symmetry": "Bu (⊥ b)", "relative_intensity": 18, "raman_active": false, "kinetic_energy": "Zr 64%, Se 30%"}, {"frequency_cm-1": 65, "symmetry": "Ag", "relative_intensity": null, "raman_active": true, "kinetic_energy": "Se 50%, Mn 49%"}, {"frequency_cm-1": 70, "symmetry": "Bg", "relative_intensity": null, "raman_active": true, "kinetic_energy": "Se 50%, Zr 33%, Mn 17%"}, {"frequency_cm-1": 70, "symmetry": "Au (∥ b)", "relative_intensity": 0, "raman_active": false, "kinetic_energy": "Se 45%, Zr 31%, Mn 24%"}, {"frequency_cm-1": 73, "symmetry": "Bu (⊥ b)", "relative_intensity": 9, "raman_active": false, "kinetic_energy": "Mn 39%, Se 33%, Zr 28%"}, {"frequency_cm-1": 83, "symmetry": "Ag", "relative_intensity": null, "raman_active": true, "kinetic_energy": "Mn 62%, Se 37%"}, {"frequency_cm-1": 84, "symmetry": "Bu (⊥ b)", "relative_intensity": 16, "raman_active": false, "kinetic_energy": "Se 72%"}, {"frequency_cm-1": 85, "symmetry": "Bg", "relative_intensity": null, "raman_active": true, "kinetic_energy": "Se 53%, Zr 47%"}, {"frequency_cm-1": 104, "symmetry": "Bu (⊥ b)", "relative_intensity": 49, "raman_active": false, "kinetic_energy": "Zr 54%, Se 39%"}, {"frequency_cm-1": 106, "symmetry": "Au (∥ b)", "relative_intensity": 4, "raman_active": false, "kinetic_energy": "Se 52%, Zr 42%"}, {"frequency_cm-1": 123, "symmetry": "Au (∥ b)", "relative_intensity": 100, "raman_active": false, "kinetic_energy": "Se 58%, Zr 41%", "motion": "stretches Zr–Se"}, {"frequency_cm-1": 126, "symmetry": "Ag", "relative_intensity": null, "raman_active": true, "kinetic_energy": "Se 73%, Zr 25%"}, {"frequency_cm-1": 136, "symmetry": "Bg", "relative_intensity": null, "raman_active": true, "kinetic_energy": "Se 89%", "motion": "stretches Zr–Se"}, {"frequency_cm-1": 136, "symmetry": "Bu (⊥ b)", "relative_intensity": 78, "raman_active": false, "kinetic_energy": "Mn 52%, Se 39%", "motion": "stretches Mn–Se"}, {"frequency_cm-1": 142, "symmetry": "Ag", "relative_intensity": null, "raman_active": true, "kinetic_energy": "Se 66%, Mn 33%", "motion": "stretches Mn–Se"}, {"frequency_cm-1": 146, "symmetry": "Au (∥ b)", "relative_intensity": 0, "raman_active": false, "kinetic_energy": "Mn 47%, Se 44%", "motion": "stretches Mn–Se"}, {"frequency_cm-1": 147, "symmetry": "Bu (⊥ b)", "relative_intensity": 0, "raman_active": false, "kinetic_energy": "Se 85%"}, {"frequency_cm-1": 148, "symmetry": "Bg", "relative_intensity": null, "raman_active": true, "kinetic_energy": "Se 65%, Mn 31%", "motion": "stretches Mn–Se and Zr–Se"}, {"frequency_cm-1": 149, "symmetry": "Au (∥ b)", "relative_intensity": 16, "raman_active": false, "kinetic_energy": "Se 94%"}, {"frequency_cm-1": 153, "symmetry": "Ag", "relative_intensity": null, "raman_active": true, "kinetic_energy": "Se 92%"}, {"frequency_cm-1": 157, "symmetry": "Ag", "relative_intensity": null, "raman_active": true, "kinetic_energy": "Se 79%, Mn 19%", "motion": "stretches Mn–Se"}, {"frequency_cm-1": 157, "symmetry": "Bu (⊥ b)", "relative_intensity": 12, "raman_active": false, "kinetic_energy": "Se 66%, Mn 30%", "motion": "stretches Mn–Se"}, {"frequency_cm-1": 168, "symmetry": "Bg", "relative_intensity": null, "raman_active": true, "kinetic_energy": "Se 82%, Zr 17%", "motion": "stretches Zr–Se"}, {"frequency_cm-1": 168, "symmetry": "Ag", "relative_intensity": null, "raman_active": true, "kinetic_energy": "Se 81%, Mn 19%", "motion": "stretches Mn–Se"}, {"frequency_cm-1": 180, "symmetry": "Bg", "relative_intensity": null, "raman_active": true, "kinetic_energy": "Se 80%", "motion": "stretches Zr–Se"}, {"frequency_cm-1": 180, "symmetry": "Bu (⊥ b)", "relative_intensity": 24, "raman_active": false, "kinetic_energy": "Se 86%", "motion": "stretches Zr–Se"}, {"frequency_cm-1": 181, "symmetry": "Au (∥ b)", "relative_intensity": 57, "raman_active": false, "kinetic_energy": "Se 58%, Zr 36%", "motion": "stretches Zr–Se"}, {"frequency_cm-1": 190, "symmetry": "Ag", "relative_intensity": null, "raman_active": true, "kinetic_energy": "Se 94%"}, {"frequency_cm-1": 192, "symmetry": "Bu (⊥ b)", "relative_intensity": 22, "raman_active": false, "kinetic_energy": "Se 65%, Zr 34%", "motion": "stretches Zr–Se"}, {"frequency_cm-1": 193, "symmetry": "Au (∥ b)", "relative_intensity": 0, "raman_active": false, "kinetic_energy": "Se 87%", "motion": "stretches Zr–Se"}, {"frequency_cm-1": 205, "symmetry": "Bg", "relative_intensity": null, "raman_active": true, "kinetic_energy": "Zr 47%, Se 34%, Mn 19%", "motion": "stretches Zr–Se"}, {"frequency_cm-1": 213, "symmetry": "Ag", "relative_intensity": null, "raman_active": true, "kinetic_energy": "Se 97%", "motion": "stretches Mn–Se and Zr–Se"}, {"frequency_cm-1": 234, "symmetry": "Bu (⊥ b)", "relative_intensity": 13, "raman_active": false, "kinetic_energy": "Zr 58%, Se 27%, Mn 15%", "motion": "stretches Zr–Se"}, {"frequency_cm-1": 243, "symmetry": "Ag", "relative_intensity": null, "raman_active": true, "kinetic_energy": "Zr 62%, Se 32%", "motion": "stretches Zr–Se"}, {"frequency_cm-1": 250, "symmetry": "Bu (⊥ b)", "relative_intensity": 9, "raman_active": false, "kinetic_energy": "Zr 61%, Se 33%", "motion": "stretches Zr–Se"}]}, "structure": {"cell": {"a": 13.296, "b": 7.658, "c": 6.62, "beta": 110.38}, "sites": [["Mn", "4i", 0.2524, 0, 0.4919], ["Zr", "2a", 0, 0, 0], ["Zr", "4h", 0, 0.2607, 0.5], ["Se", "4i", 0.1245, 0, 0.7567], ["Se", "4i", 0.3741, 0, 0.2542], ["Se", "8j", 0.125, 0.2455, 0.2543]], "relaxed_in": "r²SCAN+rVV10", "starting_structure": "a calculated one from the Alexandria database"}, "ground_state": {"method": "r²SCAN+rVV10", "program": "dft", "energy_above_hull_meV_per_atom": 51, "magnetic_order": "antiferromagnetic"}, "notes_on_the_results": {"notes": ["HSE06 gave no electronic permittivity. The response to a field didn't converge with the k-points of our usual mesh, and no finer one was run. So PBEsol stood in for HSE06, with a U of 3.9 eV on Mn. In our tests PBEsol+U's value was 8 to 34% above HSE06's in seven magnets, and 81% in one with a narrow gap, so it doesn't compare well with another crystal's in HSE06.", "The Born charges, as means over directions and each element's atoms, are 2.73 for Mn, 5.39 for Zr and −2.70 for Se. A line's dipole needn't follow from the mean Born charges, since their principal values run from 1.65 to 3.93 for Mn, from 2.83 to 9.75 for Zr and from −4.10 to −1.17 for Se.", "The remaining notes are on the crystal's structure and ground state.", "The crystal's relaxation moved far from the starting structure."]}, "run_times": {"this_property": ["r²SCAN+rVV10 finite-difference Γ-point phonons with their ground state (26 atoms, 32 k-points, spin-polarised): 24 min on 16 vCPUs (Intel Xeon).", "r²SCAN+rVV10 single point with Berry-phase polarisation, 24 runs (26 atoms, 5×5×5 k-mesh, spin-polarised): 2.1 to 6.8 min each on 16 vCPUs (Intel Xeon), summing to 99 min.", "HSE06 single point (26 atoms, 12 k-points, spin-polarised): 83 s on 16 vCPUs (Intel Xeon).", "HSE06 DFPT permittivity and Born charges with their ground state (26 atoms, 12 k-points, spin-polarised): 77 min on 32 vCPUs (Intel Xeon).", "PBEsol+U single point (26 atoms, 18 k-points, spin-polarised): 46 s on 4 vCPUs (Intel Xeon).", "PBEsol+U single point (26 atoms, 60 k-points, spin-polarised): 24 s on 16 vCPUs (Intel Xeon).", "PBEsol+U single point with band energies, 3 runs (26 atoms, 60 k-points, spin-polarised): from 50 s (bands at 29 k-points) to 88 s (bands at 86 k-points) on 16 vCPUs (Intel Xeon), summing to 3.1 min.", "PBEsol+U DFPT permittivity and Born charges with their ground state (26 atoms, 60 k-points, 200-point k-mesh for the density and further k-points of its own for the field's response, spin-polarised): 8.9 min on 32 vCPUs (Intel Xeon).", "Together these used 80 vCPU-hours."]}}